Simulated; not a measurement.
{"material": "amorphous Si₉₄Sr₆ oxide", "family": "silicate, aluminate and oxynitride glasses", "design": {"Al": 0, "Mg": 0, "Sr": 6, "La": 0, "Y": 0, "Sc": 0, "Ta": 0, "Ti": 0, "nitrogen": 0}, "nominal_atomic_percent": {"Si": 31.97, "Sr": 2.04, "O": 65.99}, "method": "A learned potential (a NEP fitted to r²SCAN) cooled 16 melts of about 400 atoms from 4140 K at 7 K/ps in LAMMPS. Anions were kept from pairing in the melts, and any percentage of N in the name is of the anions. The densities and neighbours are the potential's, at 300 K, over the 16 that stayed amorphous. The mean coordination counts the anions around a cation, which lie within 2.1 Å of Si and 3.3 Å of Sr. The neighbours are counted in the same way. The rest are means over small cells, which the potential quenched faster. r²SCAN in the DFT code relaxed the atoms without spin, in a cell whose volume the potential had set, and HSE06 was run on the result. A gap lies between a cell's highest filled and lowest empty levels at Γ, so tail and defect states count. The formation energy is from the elements' crystals and O₂ and N₂ molecules, with no correction. The quench is many orders of magnitude faster than any real melt's, and the glass has no hydrogen or pores, so a deposited film may be denser or lighter. This composition may crystallise or unmix when it is really melted.", "check_against_measurements": {"summary": "This method's density was compared with 56 measurements on bulk silicate, aluminate and oxynitride glasses, of which 23 were new after the potential's last refit. It was 4% low on average and 11% low at worst, in the only glass with Ta, and a change between two glasses was off by 3.7% (root mean square). Only one glass had Ti, and every one with nitrogen also had Mg, Sr, Sc, Y or La. The number density is the same quantity over the known mean mass, so it has the same errors. No deposited film was compared, and nor was any gap, formation energy or coordination number.", "properties": {"density": {"bar": "met", "least_change_taken_as_resolved": "8%"}, "number density": {"bar": "met", "least_change_taken_as_resolved": "8%"}}}, "density_g_per_cm3": {"mean": 2.344, "standard_error": 0.01}, "atoms_per_nm3": {"mean": 66.211, "standard_error": 0.281}, "mean_coordination": {"mean": 4.151, "standard_error": 0.009}, "formation_energy_ev_per_atom": {"mean": -2.939, "standard_error": 0.005}, "r2scan_gap_ev": {"mean": 4.616, "standard_error": 0.054}, "hse06_gap_ev": {"mean": 5.672, "standard_error": 0.055}, "each_glass_density_g_per_cm3": [2.364, 2.308, 2.341, 2.33, 2.365, 2.381, 2.393, 2.354, 2.287, 2.357, 2.325, 2.434, 2.283, 2.353, 2.328, 2.301], "neighbours": {"Si": {"O": {"number": 4.006, "distance_angstrom": 1.625}}, "Sr": {"O": {"number": 6.431, "distance_angstrom": 2.694}}}, "small_cells": {"asked": 6, "relaxed": 6, "with_hse06": 6, "whose_relaxation_ended_early": 0, "with_crystalline_order": 0}, "run_times": ["a learned potential's quench at 7 K/ps in LAMMPS, 4 melts to a run, 4 runs (400 atoms): 4,424 to 4,548 s each on 4 vCPUs (AMD EPYC).", "a learned potential's quench of 6 small cells in LAMMPS (79 atoms): 205 s on 4 vCPUs (AMD EPYC).", "r²SCAN relaxation, 6 runs (79 to 80 atoms): 18 to 76 s each on 16 vCPUs (AMD EPYC, Intel Xeon).", "r²SCAN single point, 6 runs (79 to 80 atoms): 7 to 29 s each on 16 vCPUs (AMD EPYC, Intel Xeon).", "HSE06 single point, 6 runs (79 to 80 atoms): 13 to 25 s each on 16 vCPUs (AMD EPYC, Intel Xeon)."]}